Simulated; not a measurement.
{"formula": "AgInGa4Te8", "space_group": "C2", "property": "electronic permittivity and Born charges", "method": {"name": "HSE06 perturbation theory, with the ions held, on the structure from r²SCAN+rVV10", "program": "dft", "known_error": "In our tests of HSE06 on 19 crystals without moments, the electronic permittivity was typically 2% from the measured one, and at worst 35% too low."}, "notes": ["The structure's stability wasn't tested in HSE06.", "The values leave out spin–orbit coupling.", "The remaining notes are on the crystal's structure and ground state.", "r²SCAN+rVV10 puts Cu's and Ag's filled d levels too high, so such a compound's gap is typically 0.6 to 1.1 eV too narrow, and can close.", "With spin–orbit coupling a gap in r²SCAN+rVV10 is usually too narrow, so it needn't be nearer the real one than the gap without."], "caution": "Some of these results are doubtful; see the notes after them.", "values": {"electronic_permittivity": null, "refractive_index": null, "principal_refractive_indices": null, "birefringence": null, "reflectance_below_the_gap": null, "electronic_polarisability_Å3_per_formula_unit": null, "electronic_permittivity_tensor": null, "born_charges_e": null}, "structure": {"cell": {"a": 8.652, "b": 11.828, "c": 8.65, "beta": 90.25}, "sites": [["Ag", "2a", 0, 0, 0], ["In", "2b", 0, 0.5052, 0.5], ["Ga", "2a", 0, 0.5145, 0], ["Ga", "2b", 0, 0.99, 0.5], ["Ga", "4c", 0.2379, 0.7528, 0.2463], ["Te", "4c", 0.0079, 0.366, 0.2352], ["Te", "4c", 0.0204, 0.8635, 0.7429], ["Te", "4c", 0.2319, 0.1395, 0.4861], ["Te", "4c", 0.2452, 0.6398, 0.9879]], "relaxed_in": "r²SCAN+rVV10", "starting_structure": "a guess, made by putting other elements into another crystal's structure, and relaxing or resizing it with learned potentials"}, "ground_state": {"method": "r²SCAN+rVV10", "program": "dft", "energy_above_hull_meV_per_atom": 0, "magnetic_order": "none"}, "notes_on_the_results": {"notes": ["The numbers that follow are only as calculated, and are too unsure to count as results. The response to a field didn't converge with the k-points of our usual mesh, and no finer one was run.", "Electronic permittivity ε∞, with the ions held: 8.57 along b, and from 8.47 to 8.60 in the plane of a and c, with a mean of 8.55. Well below the gap and above the vibrations, the mean gives a refractive index of 2.924, and the birefringence is 0.024.", "Born charges in e, as means over directions, with their range over an element's sites: Ag +0.96, In +2.79, Ga +2.58 to +2.64, Te −1.89 to −1.63.", "Where the gap without exact exchange is narrow or closed, as it is here, HSE06's electronic permittivity can be far off."]}, "run_times": {"this_property": ["HSE06 single point (14 atoms, 3×3×3 k-mesh): 78 s on 16 vCPUs (Intel Xeon).", "HSE06 DFPT permittivity and Born charges with their ground state (14 atoms, 3×3×3 k-mesh): 28 min on 32 vCPUs (Intel Xeon).", "Together these used 15 vCPU-hours."]}}